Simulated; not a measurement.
{"formula": "BaCl2·H2O", "space_group": "Pnma", "property": "lattice thermal conductivity", "of": {"temperature_K": 600}, "method": {"name": "the phonons' Boltzmann equation by relaxation times, with three-phonon and isotope scattering, and wave-like tunnelling between branches, on forces from r²SCAN", "program": "The DFT code and phono3py 4.13, with our own scripts for the force constants", "known_error": "In our tests near 300 K, some in PBEsol, crystals that were too anharmonic for this method or had imaginary modes came out at 0.3 to 4 times the measured value."}, "notes": ["The crystal is taken as perfectly ordered, and any mixing of its elements on one kind of site, as in a solid solution, would usually lower the conductivity, and greatly if their masses differ widely.", "Hydrogen's zero-point motion is large, and its effect on the force constants is left out. An element's sites are numbered in the order in which the structure lists them.", "Wavevectors q are in the reciprocal axes of the conventional cell.", "The remaining notes are on the crystal's structure and ground state.", "The gap in r²SCAN is typically 20 to 30% too narrow, by our tests."], "caution": "Some of these results are doubtful; see the notes after them.", "structure": {"cell": {"a": 11, "b": 4.515, "c": 9.124}, "sites": [["Ba", "4c", 0.1916, 0.25, 0.1013], ["O", "4c", 0.1535, 0.25, 0.5912], ["H", "4c", 0.0824, 0.25, 0.6551], ["H", "4c", 0.1185, 0.25, 0.494], ["Cl", "4c", 0.3783, 0.25, 0.8297], ["Cl", "4c", 0.3967, 0.25, 0.377]], "relaxed_in": "r²SCAN", "starting_structure": "a calculated one from the Materials Project"}, "values": {"conductivity_W_per_m_K": null}, "ground_state": {"method": "r²SCAN", "program": "dft", "energy_above_hull_meV_per_atom": 1, "magnetic_order": "none"}, "notes_on_the_results": {"notes": ["The conductivity isn't settled, since the fitted force constants give imaginary phonons, among them one of 6i cm⁻¹ at q = (0, 0, 1/3) (in the Brillouin zone of Pnma), moving the atoms mostly along b, with 60% of its kinetic energy on Ba and 31% on Cl (17% on Cl1 and 15% on Cl2), which may be the fit's error or a real instability.", "With the imaginary modes simply left out, phono3py gives 0.74 W/(m K) at 600 K, as a mean over directions, with principal values from 0.63 to 0.91. That is by relaxation times and tunnelling, and without four-phonon scattering. It may be far off, and counts as no value. In our test in DFT, five real crystals with modes of up to 110i cm⁻¹ came out at 0.3 to 1.9 times their measured conductivities.", "In its harmonic spectrum, by frozen waves, a mode at Γ or on the zone's boundary is too soft, beside the calculation's noise, to be sure of its frequency or that it's real."]}, "run_times": {"this_property": ["Drawing of randomly displaced supercells: 1 s on 4 vCPUs (AMD EPYC).", "r²SCAN single point, 58 runs: from 7 s (120 atoms, 1 k-point) to 18 s (120 atoms, 4 k-points) on 16 vCPUs (AMD EPYC), summing to 11 min.", "r²SCAN single point, 4 runs (72 atoms, 2 k-points): 13 to 14 s each on 4 vCPUs (AMD EPYC), summing to 54 s.", "r²SCAN DFPT permittivity and Born charges with their ground state (24 atoms, 24 k-points, further k-points of its own for the field's response): 16 s on 16 vCPUs (AMD EPYC).", "phono3py, harmonic phonons, after a fit of force constants to given forces (24 atoms, 275 q-points): 1.8 min on 16 vCPUs (AMD EPYC).", "phono3py, phonon Boltzmann transport by relaxation times with three-phonon scattering, after a fit of force constants to given forces (24 atoms, 275 q-points): 3.5 min on 16 vCPUs (AMD EPYC).", "Together these used 4.4 vCPU-hours."]}}